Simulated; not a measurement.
{"formula": "Sr2Au4Zn3Si", "space_group": "P-4m2", "property": "Bader charges", "method": {"name": "r²SCAN, with Bader's analysis of the density", "program": "our DFT code", "known_error": "In our tests on over 100 crystals, our DFT code's and VASP's mean charges of an element differed by 0.01 e in the median, and by about 0.3 e at most, in perchlorates, where our DFT code's match a calculation with all the electrons."}, "notes": ["Sites are numbered by element in the order of the structure's list, and are given only where an element's atoms differ by 0.05 e or more.", "A Bader charge is not an oxidation state: in a salt it's usually smaller, and in an alloy it also counts how the atoms share the space.", "Our own script averages the atoms' charges, and gives any maximum of the density on a bond between two like atoms of a non-metal or metalloid to those atoms.", "Electrons between the atoms, as in an electride, count as an atom's unless the density has a maximum there.", "The values leave out spin–orbit coupling."], "values": {"mean_charges_e": {"Sr": 1.45, "Au": -1.03, "Zn": 0.31, "Si": 0.26}, "charges_of_unlike_sites_e": {"Au1": -0.81, "Au2": -0.82, "Au3": -1.24, "Zn1": 0.37, "Zn2": 0.29}, "mean_basin_volumes_Å3": {"Sr": 18.8, "Au": 26.9, "Zn": 15.3, "Si": 17.7}}, "structure": {"cell": {"a": 4.536, "c": 10.147}, "sites": [["Sr", "2g", 0, 0.5, 0.251], ["Au", "1a", 0, 0, 0], ["Au", "1b", 0.5, 0.5, 0], ["Au", "2g", 0, 0.5, 0.6189], ["Zn", "1c", 0.5, 0.5, 0.5], ["Zn", "2g", 0, 0.5, 0.8725], ["Si", "1d", 0, 0, 0.5]], "relaxed_in": "r²SCAN", "starting_structure": "a calculated one from the Alexandria database"}, "ground_state": {"method": "r²SCAN", "program": "our DFT code", "energy_above_hull_meV_per_atom": 27, "magnetic_order": "none"}, "run_times": {"this_property": ["Our DFT code, r²SCAN single point with Bader charges (10 atoms, 432 k-points): 45 s on 4 vCPUs (AMD EPYC)."]}}